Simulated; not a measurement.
{"film": "amorphous In–Ga oxide (In:Ga = 1:1)", "defect": "one H in an oxygen vacancy", "method": "Plane-wave PAW DFT in VASP 6.6.1, with the potentials In_d, Ga_d_GW, Zn, O and H, at 450 eV, in a periodic amorphous cell of about 72 metal atoms, made self-consistent at the one k-point (¼, ¼, ¼). Each run begins with a rough one in PBEsol, which in a charged cell gives a BRMIX warning, as it starts from neutral atoms. Every run is a single point at a structure that r²SCAN relaxed in our DFT code, in a cell that a learned potential had quenched. A defect's structure is a minimum from a search about one site. It needn't be the lowest there, nor its charge the stable one. The cell has one defect for about 100 O, and a uniform background cancels any charge. Its O are matched to the perfect film's by the least movement, which also names any vacant site, and a distance from the defect is from the nearest of that site and its H. r²SCAN and LAK are meta-GGAs, and HSE06 is a screened hybrid. A quadrupole coupling, as NMR sees it, is C_Q = eQV_zz/h, where V_zz is the largest principal value in size of the electric field gradient at the nucleus, with the atoms at rest and no spin. η is that tensor's asymmetry, from 0 to 1, and near 1 the sign of C_Q means little. Q is 2.85783 for ²H, −25.58 for ¹⁷O, 772 for ¹¹⁵In, 107 for ⁷¹Ga and 122 for ⁶⁷Zn, in mb (Pyykkö, Mol. Phys. 116, 1328, 2018), the last good to 8%. The cores are frozen, so their polarisation is left out. The atoms described are any H, any hydroxyl's O, the nearest metal to any H on metal and, where electrons are trapped, the nearby metal or pair of metals whose spheres gain most s electrons in r²SCAN. Beside an H, those must also match the metals that hold the electrons in our DFT code. If that leaves no O or no metal, the most changed one is added, which is that within 4 Å whose 1s level the defect moves most, up or down. In, Ga and Zn count as bonded to O within 2.65, 2.35 and 2.5 Å, and to H within 2.45, 2.2 and 2.25, and H to O within 1.3.", "film's_making": "The film is modelled by 8 cubic, periodic and stoichiometric cells of 180 atoms, with no surface and no hydrogen of their own. A learned potential cooled each from a melt, at 10 K/ps from 1,900 to 700 K, at no pressure. r²SCAN relaxed the cells to zero pressure, though a cube keeps a shear stress of about 1 GPa, and aged them: it put a vacancy (neutral, and +2) or a proton at each O, or a hydride beside each metal atom, relaxed, undid that and relaxed again, and kept any form that was over 0.04 eV lower with no O–O or metal–metal bond. A wider search can still find lower ones. A sputtered or ALD film isn't made so, and its structure may differ.", "known_errors": "Against PySCF's r²SCAN with all electrons in 11 small molecules, the gradients at In, Ga and Zn were on average 10 to 12% too small with the usual potentials, and 2 to 4% with semicore ones, which free the next s and p shells. With either they were about 4% too small at O, and 3% too large at H. In four cells of amorphous InGaZnO₄, semicore potentials raised In's by 10%, Ga's by 9% and Zn's by 4%. No value here is corrected for that. In five defects' cells with the usual potentials, a cutoff of 600 eV or four k-points moved an element's in r²SCAN by under 1% on average. No larger cell was tried, and no second code has repeated a film.", "lab_check": "Against seven measured couplings of Zn, Ga and O in crystalline oxides and hydroxides, r²SCAN's median miss was 20%, which misses our bar of 15%, LAK's 20% and HSE06's 18%. r²SCAN's were 20 to 26% too small at three Ga, 43% at the one Zn, and up to 17% too large at three O. With semicore potentials, which we tried afterwards, its median miss was 18%. We found none at In or H, or in a film.", "series": "Quadrupole couplings: single H atoms in oxygen vacancies in amorphous In–Ga oxide (In:Ga = 1:1)", "cell": {"name": "cell 3, site 88", "atoms_with_no_defect": "In36 Ga36 O108", "side_Å": 13.2, "film's_density_g/cm³": 6.02}, "charge": "+1", "hydrogen_is": "H on metal", "metals_about_the_vacant_site_in_the_perfect_film": "In4", "atoms_within_4_Å_of_the_defect_or_described_below,_by_their_numbers_in_this_cell,_xyz_in_Å": "the vacant site: -0.21 0.67 -0.20; H 179: 0.00 0.00 0.00; In 2: 0.77 -0.01 1.75; In 14: 0.45 -0.38 -2.05; O 163: -0.61 1.69 1.90; In 30: -2.41 -0.21 -0.30; In 8: 0.55 2.97 -0.87; O 137: -2.37 1.75 -1.12; O 75: 0.22 1.78 -2.54; O 93: -1.42 -1.12 -1.97; O 127: 2.66 -0.55 1.00; O 73: 2.38 0.57 -1.75; O 106: 0.83 -2.56 1.42; O 89: 1.68 -2.08 -1.46; O 175: -2.34 -1.72 1.12; O 178: -0.66 -0.64 3.33; O 162: 2.41 2.91 0.18; O 172: -3.53 0.95 1.22; O 149: -0.22 4.22 0.60; Ga 57: 3.44 -0.82 -1.05; Ga 50: -0.89 3.51 2.14; In 34: -2.23 0.86 2.94; In 29: 0.65 -3.67 -0.52; O 126: 1.72 0.98 3.42", "nuclei": [{"nucleus": "²H of atom 179", "is": "an H on metal", "neighbours_(and_how_many_O_each_metal_has)": "In at 1.91 Å (5 O), In at 2.13 Å (5 O), In at 2.44 Å (5 O); nearest O at 2.61 and 2.68 Å", "C_Q_MHz": {"r²SCAN": 0.044, "LAK": 0.046, "HSE06": 0.045}, "η": {"r²SCAN": 0.36, "LAK": 0.36, "HSE06": 0.37}}, {"nucleus": "¹⁷O of atom 178", "is": "the most changed O within 4 Å", "neighbours_(and_how_many_O_each_metal_has)": "In at 2.14 Å (6 O), In at 2.17 Å (6 O), In at 2.21 Å (5 O), In at 2.22 Å (5 O)", "from_the_defect_Å": 3.46, "in_the_perfect_film": "In at 2.09 Å (6 O), In at 2.10 Å (6 O), In at 2.13 Å (5 O)", "moved_from_there_Å": 0.18, "in_the_perfect_film_in_r²SCAN": {"C_Q_MHz": 4.19, "η": 0.76}, "C_Q_MHz": {"r²SCAN": -1.57, "LAK": -1.44, "HSE06": -1.68}, "η": {"r²SCAN": 0.54, "LAK": 0.63, "HSE06": 0.46}}, {"nucleus": "¹¹⁵In of atom 2", "is": "the nearest metal to an H on metal", "neighbours": "O at 2.10, 2.16, 2.20, 2.22 and 2.57 Å; H at 1.91 Å; nearest metal In at 3.22 Å", "from_the_defect_Å": 1.91, "in_the_perfect_film": "O at 2.10, 2.12, 2.13, 2.14 and 2.29 Å; nearest metal In at 3.38 Å", "moved_from_there_Å": 1.06, "in_the_perfect_film_in_r²SCAN": {"C_Q_MHz": 404, "η": 0.2}, "C_Q_MHz": {"r²SCAN": 285, "LAK": 282, "HSE06": 298}, "η": {"r²SCAN": 0.29, "LAK": 0.29, "HSE06": 0.3}}], "other_atoms_within_4_Å": {"columns": "the atom (and its neighbours), its distance from the defect in Å, C_Q in MHz in the perfect film in r²SCAN, the same here in r²SCAN, LAK and HSE06, and η here in r²SCAN", "rows": ["In 14 (5 O and 1 H, was 6 O) 2.13 -235 -271 -270 -287 0.89", "O 163 (In2Ga) 2.37 5.31 4.97 4.63 5.22 0.24", "In 30 (5 O and 1 H, was 6 O) 2.37 188 284 282 299 0.52", "In 8 (4 O, was 5 O) 2.51 260 371 365 392 0.47", "O 137 (In3, was In4) 2.58 -2.35 3.63 3.45 3.76 0.81", "O 75 (In3Ga, was In4Ga) 2.62 -1.85 4.26 4.05 4.41 0.52", "O 93 (In3) 2.68 4.32 4.54 4.13 4.85 0.50", "O 127 (In3Ga) 2.89 3.19 2.69 2.52 2.80 0.51", "O 73 (In2Ga2) 3.01 2.56 2.46 2.28 2.65 0.25", "O 106 (In3Ga, was In2Ga) 3.04 4.66 -3.04 -2.89 -3.15 0.20", "O 89 (In3Ga) 3.05 1.87 1.92 1.71 2.09 0.22", "O 175 (In2Ga) 3.11 5.94 6.04 5.64 6.27 0.35", "O 162 (InGa2) 3.46 5.42 4.90 4.52 5.15 0.36", "O 172 (In4) 3.63 2.46 2.03 1.94 2.11 0.16", "O 149 (InGa2) 3.64 4.37 4.52 4.18 4.71 0.06", "Ga 57 (6 O) 3.69 23.3 26.2 26.4 26.9 0.61", "Ga 50 (4 O) 3.74 -12.2 -9.4 -9.3 -9.7 0.51", "In 34 (5 O) 3.75 -148 -156 -155 -167 0.61", "In 29 (5 O) 3.77 206 -162 -160 -172 0.81", "O 126 (In2Ga) 3.95 4.51 5.52 5.12 5.78 0.46"]}, "run_times": ["r²SCAN ground state, with core levels and field gradients, in VASP, 2 runs (180 atoms): 501 to 674 s each on 16 vCPUs (AMD EPYC, Intel Xeon).", "LAK ground state, with core levels and field gradients, in VASP (180 atoms): 864 s on 16 vCPUs (Intel Xeon).", "HSE06 ground state, with core levels and field gradients, in VASP (180 atoms): 4,643 s on 16 vCPUs (AMD EPYC)."]}